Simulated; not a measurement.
{"formula": "LuH2", "space_group": "Fm-3m", "property": "relaxed structure and ground state", "method": {"name": "r²SCANh", "program": "dft", "in_general": "The crystal is relaxed with density functional theory in a plane-wave PAW code, using r²SCANh, a hybrid of r²SCAN with a tenth of exact exchange, with spin. DFT starts from a learned potential's guess (PET-MAD or PET-OMat) where that lies near the starting structure, and from the starting structure too where the guess goes far. A few collinear magnetic orders are tried wherever a moment survives, and the relaxation keeps the starting symmetry unless such an order lowers it. All this is at 0 K, for perfectly ordered crystals, without zero-point energy, spin–orbit coupling, a Hubbard U or long-range dispersion forces. Here r²SCAN relaxes each crystal first and searches its magnetic orders. r²SCANh then relaxes it again on a coarser k-mesh, and its energy is corrected to the usual mesh by the change that r²SCAN shows between the two. That leaves an error of about 2 meV per atom in an insulator, and up to 20 in a metal. Where both functionals give a crystal no moments and a gap of over 0.15 eV, and r²SCAN shows that the coarser mesh displaces its structure, that is corrected in the same way."}, "notes": ["r²SCANh began from r²SCAN's result, and ran on a coarser k-mesh. Its energy is corrected to the usual mesh by the change that r²SCAN shows between the two, which in a metal leaves it uncertain by 5 to 20 meV per atom."], "values": {"volume_Å3_per_atom": 10.42, "density_g_per_cm3": 9.4, "formation_energy_eV_per_atom": -0.766, "band_gap_eV": 0.0, "magnetic_order": "none"}, "structure": {"cell": {"a": 5.001}, "sites": [["Lu", "4a", 0, 0, 0], ["H", "8c", 0.25, 0.25, 0.25]], "relaxed_in": "r²SCANh", "starting_structure": "a measured one from the Crystallography Open Database", "before_relaxation": {"space_group": "Fm-3m", "cell": {"a": 5.033}, "sites": [["Lu", "4a", 0, 0, 0], ["H", "8c", 0.25, 0.25, 0.25]]}}, "measured": ["Measured at an unlisted temperature: a = 5.033 Å (Wyckoff, Crystal Structures, volume 1, 1963; COD 9009021). The relaxed volume is 1.9% smaller."], "notes_on_the_results": {"notes": ["Relaxed LuH₂: space group Fm-3m, 3 atoms in the primitive cell, 10.42 Å³ per atom, 9.40 g/cm³", "Neighbours: Lu has 8 H at 2.17 Å and 12 Lu at 3.54 Å [LuH₈ cube]. H has 4 Lu at 2.17 Å.", "Formation energy: −0.766 eV per atom, from hcp Lu (space group P6_3/mmc, ferromagnetic in the lowest state that our search found in r²SCANh, unlike the real metal) and H₂ molecules.", "Magnetism: no moments. No lower state with moments came from a search in r²SCAN.", "r²SCAN had relaxed the crystal to 10.37 Å³ per atom.", "Band gap (r²SCANh): none, so it is a metal."]}, "run_times": {"this_calculation": ["r²SCAN single point, 6 runs (3 atoms): from 1 s (9×9×9 k-mesh) to 6 s (19×19×19 k-mesh) on 4 vCPUs, summing to 18 s.", "r²SCAN relaxation, 2 runs (3 atoms, 4 steps): 3 s (11×11×11 k-mesh) and 13 s (19×19×19 k-mesh) on 4 vCPUs (AMD EPYC).", "r²SCANh relaxation (3 atoms, 9×9×9 k-mesh, 4 steps): 29 s on 16 vCPUs (AMD EPYC).", "Together these used 10 vCPU-minutes."]}}